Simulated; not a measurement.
{"formula": "CdZnGe2As4", "space_group": "I-4", "property": "Raman spectrum", "method": {"name": "harmonic modes at Γ, from force constants, Born charges and Raman tensors by perturbation theory in r²SCAN, with Placzek's formula for a powder's areas at 532 nm and 300 K, off resonance", "program": "The DFT code, with our own scripts for the modes, their symmetries and their areas", "known_error": "In our tests on 40 insulators, half of 110 measured Raman lines were met within 1.4%, and nine in ten within 7%."}, "notes": ["Strongest means of largest area. Widths aren't calculated, and a narrow line may stand taller.", "Only a few kinds of bond are examined in naming a mode's motion, so it may also stretch others."], "caution": "Some of these results are doubtful; see the notes after them.", "structure": {"cell": {"a": 5.818, "c": 11.29}, "sites": [["Cd", "2a", 0, 0, 0], ["Zn", "2c", 0, 0.5, 0.25], ["Ge", "2b", 0, 0, 0.5], ["Ge", "2d", 0, 0.5, 0.75], ["As", "8g", 0.2352, 0.2386, 0.6298]], "relaxed_in": "r²SCAN", "starting_structure": "a calculated one from the Open Quantum Materials Database"}, "values": {"lines_allowed_by_symmetry": 15, "strongest_line_cm-1": null, "strongest_line_percent_of_area": null, "strongest_line_efficiency_1e-9_per_cm_per_sr": null, "total_efficiency_1e-9_per_cm_per_sr": null, "lines": [{"frequency_cm-1": 58, "symmetry": "E", "area_percent_of_strongest": null, "kinetic_energy_and_motion": "As 37%, Cd 35%, Zn 19%"}, {"frequency_cm-1": 78, "symmetry": "B", "area_percent_of_strongest": null, "kinetic_energy_and_motion": "Cd 54%, As 25%, Ge 21%"}, {"frequency_cm-1": 94, "symmetry": "B", "area_percent_of_strongest": null, "kinetic_energy_and_motion": "Zn 48%, As 28%, Ge 23%"}, {"frequency_cm-1": 102, "symmetry": "E", "area_percent_of_strongest": null, "kinetic_energy_and_motion": "As 43%, Ge 38%"}, {"frequency_cm-1": 169, "symmetry": "E", "area_percent_of_strongest": null, "kinetic_energy_and_motion": "Zn 30%, Cd 27%, Ge 25%"}, {"frequency_cm-1": 186, "symmetry": "A", "area_percent_of_strongest": null, "kinetic_energy_and_motion": "As 100%"}, {"frequency_cm-1": 194, "symmetry": "A", "area_percent_of_strongest": null, "kinetic_energy_and_motion": "As 100%"}, {"frequency_cm-1": 203, "symmetry": "B", "area_percent_of_strongest": null, "kinetic_energy_and_motion": "As 35%, Ge 32%, Cd 22%"}, {"frequency_cm-1": 207, "symmetry": "A", "area_percent_of_strongest": null, "kinetic_energy_and_motion": "As 100%; stretches Ge–As"}, {"frequency_cm-1": 213, "symmetry": "E", "area_percent_of_strongest": null, "kinetic_energy_and_motion": "As 61%, Zn 26%; stretches Zn–As"}, {"frequency_cm-1": 222, "symmetry": "B", "area_percent_of_strongest": null, "kinetic_energy_and_motion": "As 62%, Zn 30%; stretches Zn–As"}, {"frequency_cm-1": 248, "symmetry": "B", "area_percent_of_strongest": null, "kinetic_energy_and_motion": "Ge 50%, As 50%; stretches Ge–As"}, {"frequency_cm-1": 250, "symmetry": "E", "area_percent_of_strongest": null, "kinetic_energy_and_motion": "Ge 50%, As 48%; stretches Ge–As"}, {"frequency_cm-1": 265, "symmetry": "E", "area_percent_of_strongest": null, "kinetic_energy_and_motion": "Ge 54%, As 45%; stretches Ge–As"}, {"frequency_cm-1": 267, "symmetry": "B", "area_percent_of_strongest": null, "kinetic_energy_and_motion": "As 53%, Ge 46%; stretches Ge–As"}], "optical_modes_by_where_symmetry_allows_them": {"Raman": "3A", "Raman and infrared": "6B + 6E"}, "mean_electronic_permittivity": 14.58}, "ground_state": {"method": "r²SCAN", "program": "dft", "energy_above_hull_meV_per_atom": 10, "magnetic_order": "none"}, "notes_on_the_results": {"notes": ["In r²SCAN the least direct gap is only 0.32 eV, under our limit of 0.7 eV, below which a response of third order depends strongly on the gap, and may not be converged. So the lines' areas are unsettled, and nothing that rests on them counts as a value.", "By the unsettled areas, the line of largest area, at 265 cm⁻¹ and of symmetry E, has an efficiency of 23940 × 10⁻⁹ per cm and steradian, and 28% of the area of all the transverse lines. Together, they have 85354 × 10⁻⁹ per cm and steradian.", "The line at 186 cm⁻¹ is 79% as strong as the strongest, so the calculation's error could make them change places.", "For the three strongest lines by the unsettled areas, the sites with at least 15% of the kinetic energy are: As (45%), Ge1 (38%) and Ge2 (16%) in the E line at 265 cm⁻¹; As (100%) in the A line at 186 cm⁻¹; As (53%) and Ge1 (43%) in the B line at 267 cm⁻¹. An element's sites are numbered in the structure's order.", "With a least direct gap of only 0.32 eV in r²SCAN, the Raman strengths are rough, and in our test a gap of 1.2 eV gave ZnO the wrong strongest line. They grow fast as a gap narrows, so any error in the gap shows in them, and a laser of 2.33 eV that is near the real gap, or above it, gives other strengths, by resonance.", "Polar modes are given at their transverse frequencies, with only the Raman area that is scattered within about 15 cm⁻¹ of those. Their longitudinal and oblique waves scatter at other frequencies, up to 276 cm⁻¹, and are left out of the lines, the total and the shares.", "A separate calculation of its harmonic spectrum, by frozen waves, found no imaginary mode at its own wavevectors.", "The remaining notes are on the crystal's structure and ground state.", "In r²SCAN, a gap as narrow as this crystal's is often half the real one, or less."]}, "run_times": {"this_property": ["r²SCAN DFPT Γ-point phonons, permittivity and Born charges with their ground state (8 atoms, 200 k-points, further k-points of its own for the field's response): 3.1 min on 16 vCPUs (AMD EPYC).", "r²SCAN DFPT Raman tensors and χ⁽²⁾ with their ground state (8 atoms, 4×4×4 k-mesh, 8×8×8 k-mesh for the density and further k-points of its own for the field's response): 36 min on 16 vCPUs (AMD EPYC).", "Together these used 10 vCPU-hours."]}}